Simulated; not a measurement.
{"formula": "Y2Ga2GeSi", "space_group": "Amm2", "property": "plasma frequency and Fermi velocity", "method": {"name": "r²SCAN", "program": "The DFT code and BoltzTraP2 26.3.1", "known_error": "In our tests on 28 metals, its plasma frequencies missed the measured ones by 13% in the median and were mostly too high, most of all in the magnets Fe and FeSn, at 1.7 and 2.6 times the measured."}, "notes": ["BoltzTraP2 interpolated the bands from 770 irreducible k-points. The sums over the Fermi surface are at 300 K, without spin–orbit coupling. The plasma frequency is Drude's, unscreened. All electrons are taken to have one mean free path λ, which isn't calculated. Correlations that make electrons heavier are left out."], "structure": {"cell": {"a": 5.777, "b": 4.045, "c": 10.294}, "sites": [["Y", "2a", 0, 0, 0], ["Y", "2b", 0.5, 0, 0.3682], ["Ga", "4c", 0.2557, 0, 0.6798], ["Ge", "2a", 0, 0, 0.2914], ["Si", "2b", 0.5, 0, 0.0759]], "relaxed_in": "r²SCAN", "starting_structure": "a calculated one from the Open Quantum Materials Database"}, "values": {"plasma_frequency_eV": 4.32, "rms_fermi_velocity_1e5_m_per_s": 6.93, "resistivity_times_mean_free_path_1e-16_ohm_m2": 19.4, "lowest_plasma_frequency_eV": 3.37, "highest_plasma_frequency_eV": 4.92, "resistivity_times_mean_free_path_along_best_axis_1e-16_ohm_m2": 14.5, "resistivity_times_mean_free_path_along_worst_axis_1e-16_ohm_m2": 28.7}, "ground_state": {"method": "r²SCAN", "program": "dft", "energy_above_hull_meV_per_atom": 98, "magnetic_order": "none"}, "notes_on_the_results": {"notes": ["The plasma frequency is 4.92 eV along b, 4.52 along a and 3.37 along c, with a root mean square of 4.32. On their own k-mesh, these sums have 0.30 states per eV and atom at the Fermi level.", "The resistivity times λ is 14.5 × 10⁻¹⁶ Ω m² along b, 19.7 along a and 28.7 along c, with a harmonic mean of 19.4."]}, "run_times": {"this_property": ["r²SCAN single point with band energies (6 atoms, 384 k-points, bands at 120 k-points): 19 s on 4 vCPUs (AMD EPYC).", "r²SCAN single point with band energies, 4 runs (6 atoms, 384 k-points): from 10 s (bands at 308 k-points) to 17 s (bands at 770 k-points) on 16 vCPUs, summing to 50 s.", "BoltzTraP2, band interpolation and Boltzmann transport, 3 runs (6 atoms, 4 bands): from 6 s (120 irreducible k-points) to 10 s (770 irreducible k-points) on 4 vCPUs, summing to 25 s.", "Together these used 16 vCPU-minutes."]}}